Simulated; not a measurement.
{"formula": "AgCuCdSiS4", "space_group": "I-4", "property": "Seebeck coefficient against doping and temperature", "of": {"carriers": "electrons"}, "method": {"name": "Boltzmann equation at a constant relaxation time, on r²SCAN's bands with spin–orbit coupling", "program": "The DFT code and BoltzTraP2 26.3.1"}, "notes": ["BoltzTraP2 interpolated the bands from 189 k-points that symmetry leaves distinct, and misses further points near the edges by about 1 meV.", "Each mass is that of one parabolic band with as many electrons and the same conductivity or Seebeck coefficient.", "The values without an axis are for grains of all orientations side by side.", "While one sign of carrier conducts, the coefficient depends on how the relaxation time changes with energy, and not on its length. The second set of values has scattering in proportion to the density of states, which in doped crystals missed measurements by more, nearly always falling short, and sometimes had the wrong sign.", "The highest power factor is sought among the dopings of 10¹⁷ to 10²¹ per cm³ that give the coefficient the carriers' own sign, and leave the Fermi level within 0.5 eV of the gap.", "Doping only moves the Fermi level in the static crystal's bands, which is crude at 10²¹ per cm³. Phonon drag and polarons are left out, and whether the crystal can be so doped or so heated isn't calculated.", "The remaining notes are on the crystal's structure and ground state.", "r²SCAN puts Cu's and Ag's filled d levels too high, so such a compound's gap is typically 0.6 to 1.1 eV too narrow, and can close."], "caution": "Some of these results are doubtful; see the notes after them.", "values": {"net_doping_per_cm3": [1e+18, 1e+19, 1e+20, 1e+21], "seebeck_coefficient_microvolt_per_K": {"300 K": [-298, -125, -34, null], "600 K": [-390, -202, -68, null], "900 K": [-447, -255, -101, null]}, "seebeck_coefficient_with_scattering_by_density_of_states_microvolt_per_K": {"300 K": [-246, -85, -13, null], "600 K": [-334, -150, -28, null], "900 K": [-386, -196, -46, null]}, "seebeck_coefficient_by_axis_microvolt_per_K": {"a": {"300 K": [-299, -125, -35, null], "600 K": [-391, -203, -69, null], "900 K": [-448, -256, -103, null]}, "c": {"300 K": [-298, -124, -33, null], "600 K": [-389, -201, -66, null], "900 K": [-444, -252, -97, null]}}, "conductivity_over_relaxation_time_1e18_per_ohm_m_s": {"300 K": [0.12, 1.2, 9.3, null], "600 K": [0.11, 1.1, 9.1, null], "900 K": [0.11, 1.0, 8.8, null]}, "conductivity_over_relaxation_time_by_axis_1e18_per_ohm_m_s": {"a": {"300 K": [0.13, 1.3, 10, null], "600 K": [0.12, 1.2, 10, null], "900 K": [0.12, 1.1, 9.6, null]}, "c": {"300 K": [0.1, 0.99, 7.5, null], "600 K": [0.095, 0.92, 7.3, null], "900 K": [0.087, 0.85, 7.0, null]}}, "undoped_seebeck_coefficient_microvolt_per_K": {"900 K": -550}, "undoped_seebeck_coefficient_with_scattering_by_density_of_states_microvolt_per_K": {"900 K": -664}, "undoped_seebeck_coefficient_by_axis_microvolt_per_K": {"a": {"900 K": -543}, "c": {"900 K": -570}}, "undoped_conductivity_over_relaxation_time_1e18_per_ohm_m_s": {"900 K": 0.0045}, "undoped_conductivity_over_relaxation_time_by_axis_1e18_per_ohm_m_s": {"a": {"900 K": 0.0049}, "c": {"900 K": 0.0036}}, "undoped_carriers_of_each_sign_per_cm3": {"900 K": 3.8e+16}, "fermi_level_above_the_conduction_band_bottom_eV": {"300 K": [-0.02, 0.07, 0.31, null], "600 K": [-0.1, 0.03, 0.29, null], "900 K": [-0.21, -0.02, 0.28, null]}, "conductivity_mass_in_electron_masses": {"300 K": [0.23, 0.24, 0.3, null], "600 K": [0.25, 0.25, 0.31, null], "900 K": [0.27, 0.27, 0.32, null]}, "seebeck_mass_in_electron_masses": {"300 K": [0.22, 0.22, 0.25, null], "600 K": [0.22, 0.23, 0.25, null], "900 K": [0.23, 0.24, 0.26, null]}, "highest_power_factor_over_relaxation_time_1e10_W_per_m_K2_s": {"300 K": 1.9, "600 K": 5.1, "900 K": 9.2}, "doping_at_that_power_factor_per_cm3": {"300 K": 9e+18, "600 K": 3e+19, "900 K": 6e+19}, "seebeck_coefficient_at_that_power_factor_microvolt_per_K": {"300 K": -132, "600 K": -135, "900 K": -132}, "gap_of_these_bands_eV": 1.24}, "structure": {"cell": {"a": 5.555, "c": 10.663}, "sites": [["Ag", "2a", 0, 0, 0], ["Cu", "2b", 0, 0, 0.5], ["Cd", "2c", 0, 0.5, 0.25], ["Si", "2d", 0, 0.5, 0.75], ["S", "8g", 0.1992, 0.2644, 0.6291]], "relaxed_in": "r²SCAN", "starting_structure": "a calculated one from the Open Quantum Materials Database"}, "ground_state": {"method": "r²SCAN", "program": "dft", "energy_above_hull_meV_per_atom": 11, "magnetic_order": "none"}, "notes_on_the_results": {"notes": ["The bands have a gap of 1.24 eV, against a gap of 1.27 eV without spin–orbit coupling.", "Within 0.3 eV of their bottom, the conduction bands have minima at Γ (one valley).", "The undoped values hang on the gap, and the coefficient above all on the assumption that electrons and holes have the same relaxation time. At 900 K they hold only for a perfect crystal, since a real one's defects can outnumber so few carriers. At 300 and 600 K the gap is too wide for the sums to give them.", "A null Seebeck coefficient at one doping is where the Fermi level would lie over 0.5 eV beyond the gap, which wasn't calculated."], "on_the_method": {"known_error": "In our only tests with gaps over 1 eV in r²SCAN, on three oxides and TiCoSb, whose gaps reach 2.2 eV, it fell short of all 14 measured coefficients, typically by a third."}}, "run_times": {"this_property": ["r²SCAN+SOC single point with band energies, 3 runs (8 atoms, 4×4×4 k-mesh): from 14 s (bands at 39 k-points) to 32 s (bands at 150 k-points) on 16 vCPUs (AMD EPYC), summing to 67 s.", "BoltzTraP2, band interpolation and Boltzmann transport (8 atoms, 12 bands, 189 irreducible k-points): 5 s on 4 vCPUs (Intel Xeon).", "BoltzTraP2, band interpolation and search for valleys (8 atoms, 12 bands, 189 irreducible k-points): 3 s on 4 vCPUs (Intel Xeon).", "Together these used 18 vCPU-minutes."]}}